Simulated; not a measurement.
{"what": "The passage of one Zr atom through monolayer 1H-MoS₂ with O in place of one S of the upper face.", "series": ["Metals through monolayer 1H-MoS₂ with O in place of one S of the upper face (the metal changes)", "Zr through openings in monolayer 1H-MoS₂ (the opening changes)", "Zr through sheets with O in place of one chalcogen of the upper face (the sheet changes)"], "method": "Plane-wave PAW DFT in our DFT code, with a smooth cutoff about 540 eV, Gaussian smearing of 0.01 eV, a dipole correction and a search for lower electronic states at each minimum and top. Structures, and every value that names no other method, are from r²SCAN+rVV10 on Γ alone, at its own lattice constant. The values of HSE06+rVV10, rev-vdW-DF2, RPBE are single points at those structures, and not their own minima or saddles. HSE06's rVV10 has our DFT code's own fitted damping. RPBE has no dispersion. Each value under energies includes the change that r²SCAN+rVV10 gave on a Γ-centred 3×3 k-mesh. The periodic cell is neutral, with one guest, and the sheet free-standing, with no substrate, metal film or field. Energies are static, with no zero-point or thermal terms, and with collinear spin and no spin–orbit coupling.", "search": "The learned potential PET-MAD-S 1.6 proposed the structures: it dropped the atom on up to ten spots of each face (or of one, where they're alike) and put it at 16 random places in the sheet, all within 2.4 Å of the defect's middle, and relaxed 14 ways through, of which 3 had their minima relaxed in DFT. The minima and tops given here were then relaxed in r²SCAN+rVV10, with every atom free and the cell fixed, the tops by a climbing elastic band. The atom was also dropped into the widest channel in r²SCAN+rVV10 itself. The path is the lowest over all those hops, which may be joined through copies by symmetry. Hops that looked far lower than the highest weren't climbed. No path was tried on which the atom stays behind in place of one of the sheet's, so a lower route may exist.", "lab_check": "The barriers are unchecked, as we found no measured one for a metal's passage through a known opening. Against related measurements, mostly on supported sheets or bulk crystals, r²SCAN+rVV10 missed two of our marks. Taking a top under the free atom's energy plus 0.3 eV as passable, it gave 4 of 5 reported outcomes (3 of them inferred with DFT's help), but not the only one that was blocked, Au at bilayer silica. For K on graphene it gave a binding 46% (0.46 eV) stronger, and a height just over 7% lower, than those on graphite, against marks of 25% and 7%. It met our marks on 6 bond lengths in graphene's holes (1.2% off on average; 4 are EXAFS fits of N-doped carbon powders) and on adatoms' sites and magnetism (5 of 6 right, but not Co's site).", "known_errors": "The search can miss a lower path or minimum. A second one, with other random starts and twice the effort, moved 5 of 58 random cases' barriers by over 0.1 eV: one down by 0.4 eV (53%), and four up by 8 to 14%. Another learned potential led DFT to a barrier over 0.1 eV lower in 2 of 27 (by 4 to 5%), and to such a deeper minimum in 1 of 28 (by 7% of its binding). Cells about twice as large moved 10 barriers by 0.05 eV on average (1.5% of their mean, but 45% of the smallest), and their binding energies by up to 7%, though the cases that depend most on the k-mesh weren't among them. In 4 cases VASP, on the same structures, differed by up to 0.02 eV in the barrier (at most 8%) and up to 0.13 eV in the binding energy (29% of that one).", "definitions": "A minimum counts if the guest has pulled none of the sheet's atoms from its place and lies within 3.2 Å of the defect's axis, or else only where no other was found. A landing is the lowest such one that an atom dropped from that side relaxed into, which can lie within the sheet, or at which the proposed paths stopped at over 2.1 Å from the middle on that side, if the way from there has the same top. A barrier is the path's top over that landing, so it leaves out the energy to get away again afterwards. The binding energy is the free atom's and the empty sheet's, less that of the deepest minimum that counts, which needn't lie on the path. A height is over the sheet's middle plane, as that lies about the atom. The solid metal is hcp Zr.", "empty_sheet": {"cell": "Mo27S53O1", "unstrained_lattice_constant_A": 3.172, "faces_are_alike": false, "widest_straight_channel_radius_to_the_nuclei_A": 1.78, "cell_moment_muB": {"r²SCAN+rVV10": 0.0, "HSE06+rVV10": 0.0, "rev-vdW-DF2": 0.0, "RPBE": 0.0}, "highest_filled_and_lowest_empty_level_from_the_upper_vacuum_eV": {"r²SCAN+rVV10": [-6.13, -4.46], "HSE06+rVV10": [-6.46, -4.34]}, "about": "This is the lowest form that was found from starts near the plain cut. One whose atoms have hopped to other sites could be lower.", "largest_move_as_the_opening_relaxed_A": 0.18}, "free_atom_moment_muB": {"r²SCAN+rVV10": 4.0, "HSE06+rVV10": 4.0, "rev-vdW-DF2": 2.0, "RPBE": 2.0}, "outcome": "On the way from below the atom meets a trap, out of which it has to climb about 3.2 eV in r²SCAN+rVV10, more than the barrier from that side. In r²SCAN+rVV10 the cell's moment is 2 μB at the upper landing and 0 at the top, so the barrier assumes that the spin changes freely on the way.", "energies": {"barrier_from_above_eV": {"r²SCAN+rVV10": 3.1, "HSE06+rVV10": 2.67, "rev-vdW-DF2": 3.06, "RPBE": 3.15}, "barrier_from_below_eV": {"r²SCAN+rVV10": 1.83, "HSE06+rVV10": 1.17, "rev-vdW-DF2": 1.69, "RPBE": 2.01}, "binding_energy_eV": {"r²SCAN+rVV10": 4.15, "HSE06+rVV10": 4.57, "rev-vdW-DF2": 4.46, "RPBE": 3.51}, "top_over_the_free_atom_eV": {"r²SCAN+rVV10": -1.05, "HSE06+rVV10": -1.9, "rev-vdW-DF2": -1.41, "RPBE": -0.36}, "deepest_minimum_over_the_solid_metal_eV": {"r²SCAN+rVV10": 1.81}, "top_over_the_solid_metal_eV": {"r²SCAN+rVV10": 4.91}, "deepest_minimum_over_an_adatom_on_the_perfect_sheet_eV": {"r²SCAN+rVV10": -1.19, "HSE06+rVV10": -1.44, "rev-vdW-DF2": -1.06, "RPBE": -0.99}, "top_over_an_adatom_on_the_perfect_sheet_eV": {"r²SCAN+rVV10": 1.91, "HSE06+rVV10": 1.23, "rev-vdW-DF2": 2.0, "RPBE": 2.16}}, "agreement": {"barrier_from_above": "The 4 functionals span 0.48 eV (15% of r²SCAN+rVV10's value), and agree on the sign.", "binding_energy": "The 4 functionals span 1.06 eV (26% of r²SCAN+rVV10's value), and agree on the sign.", "top_over_the_free_atom": "The 4 functionals span 1.54 eV (147% of r²SCAN+rVV10's value), and agree on the sign."}, "rates": {"about": "log₁₀ of the passages a second of an atom at the upper landing, by Arrhenius's law with an assumed, and not calculated, attempt frequency of 10¹³ per second. It leaves out getting away on the far side, and the atom's leaving by easier ways.", "at_100_C": {"r²SCAN+rVV10": -28.9, "HSE06+rVV10": -23.1, "rev-vdW-DF2": -28.3, "RPBE": -29.5, "spread_in_decades": 6.5}, "at_400_C": {"r²SCAN+rVV10": -10.2, "HSE06+rVV10": -7.0, "rev-vdW-DF2": -9.9, "RPBE": -10.6, "spread_in_decades": 3.6}}, "landing_from_above": {"height_A": 2.29, "nearest_neighbours_A": {"O": [1.9], "S": [2.5, 2.5], "Mo": [2.69, 3.44, 3.44]}, "guest_hirshfeld_moment_muB": 0.57, "guest_bader_charge_e": 1.7, "sheet_bonds_opened": ["Mo–O from 2.06 to 3.15 Å"], "largest_move_of_a_sheet_atom_A": 0.78, "cell_moment_muB": {"r²SCAN+rVV10": 2.0, "HSE06+rVV10": 2.0, "rev-vdW-DF2": 2.0, "RPBE": 2.0}, "highest_filled_and_lowest_empty_level_from_the_upper_vacuum_eV": {"r²SCAN+rVV10": [-4.37, -4.01], "HSE06+rVV10": [-4.56, -3.82]}}, "landing_from_below": {"height_A": -3.11, "nearest_neighbours_A": {"S": [2.42, 2.43, 2.43], "Mo": [3.13]}, "guest_hirshfeld_moment_muB": 1.68, "guest_bader_charge_e": 1.37, "largest_move_of_a_sheet_atom_A": 0.19, "cell_moment_muB": {"r²SCAN+rVV10": 4.0, "HSE06+rVV10": 4.0, "rev-vdW-DF2": 4.0, "RPBE": 4.0}, "highest_filled_and_lowest_empty_level_from_the_upper_vacuum_eV": {"r²SCAN+rVV10": [-4.85, -4.54], "HSE06+rVV10": [-5.06, -4.38]}}, "top_of_the_path": {"height_A": -0.82, "nearest_neighbours_A": {"O": [2.03], "S": [2.36, 2.56, 2.56], "Mo": [2.56, 2.83, 2.83, 3.43, 3.43]}, "guest_hirshfeld_moment_muB": 0.0, "guest_bader_charge_e": 1.82, "sheet_bonds_opened": ["Mo–O from 2.06 to 3.61 Å", "Mo–S from 2.41 to 4.91 Å"], "sheet_bonds_made": ["Mo–S from 4.07 to 2.59 Å", "Mo–S from 4.02 to 2.48 Å"], "largest_move_of_a_sheet_atom_A": 1.66, "cell_moment_muB": {"r²SCAN+rVV10": 0.0, "HSE06+rVV10": 0.0, "rev-vdW-DF2": 0.0, "RPBE": 0.0}, "highest_filled_and_lowest_empty_level_from_the_upper_vacuum_eV": {"r²SCAN+rVV10": [-5.33, -4.74], "HSE06+rVV10": [-5.67, -4.61]}, "energy_of_bending_the_sheet_alone_eV": 8.1}, "lower_minimum_with_an_atom_of_the_sheet_out_of_its_place": {"under_the_deepest_that_counts_eV": 0.97, "height_A": 2.0, "from_the_axis_A": 0.79, "nearest_neighbours_A": {"O": [1.81], "S": [2.64, 2.64], "Mo": [2.79, 2.79, 3.22]}, "sheet_bonds_opened": ["Mo–O from 2.06 to 3.56 Å", "Mo–O from 2.06 to 3.56 Å"]}, "path": {"about": "From above to below, in r²SCAN+rVV10, without the finer mesh. Energies count from the landing from above, and the images' include the smearing's entropy.", "steps": [{"minimum_eV": 0.0, "height_A": 2.29, "nearest_neighbours_A": {"O": [1.9], "S": [2.5, 2.5], "Mo": [2.69, 3.44, 3.44]}}, {"hop": "climbed", "top_eV": 3.05, "images_height_A": [2.29, 1.23, 0.01, -0.82, -1.63, -2.12, -2.15, -2.03, -2.46], "images_eV": [0.0, 2.1, 2.62, 3.05, 2.52, 0.83, 0.71, 1.44, -0.11], "images_cell_moment_muB": [2.0, 0.0, 0.0, 0.0, 0.0, 0.0, 0.0, 0.0, 0.0], "its_dips_relaxed": [{"minimum_eV": -0.11, "height_A": -2.45, "nearest_neighbours_A": {"S": [2.23, 2.64, 2.64], "Mo": [2.91, 2.91, 3.37]}}]}, {"minimum_eV": -0.11, "height_A": -2.46, "nearest_neighbours_A": {"S": [2.23, 2.65, 2.65], "Mo": [2.91, 2.91, 3.37]}}, {"hop": "not climbed, as it looked far lower than the highest"}, {"minimum_eV": 1.28, "height_A": -3.11, "nearest_neighbours_A": {"S": [2.42, 2.43, 2.43], "Mo": [3.13]}}], "crosses_this_far_from_the_axis_A": 1.2, "higher_paths_tops_eV": [3.4, 3.47]}, "structures": {"about": "Cartesian positions in Å, from r²SCAN+rVV10, of the guest and of 24 of the sheet's atoms about its way.", "cell": [[14.276, 8.242, 0.0], [-14.276, 8.242, 0.0], [0.0, 0.0, 17.0]], "empty": ["Mo 3.16 -1.82 -0.02", "Mo 1.52 0.88 -0.08", "S 3.10 0.01 1.53", "S 3.17 0.01 -1.58", "Mo -1.52 0.88 -0.08", "O 0.00 0.00 1.00", "S 0.00 0.00 -1.73", "S -1.55 2.68 1.53", "S -1.60 2.74 -1.58", "Mo 0.00 3.64 -0.02", "S 1.55 2.68 1.53", "S 1.60 2.74 -1.58", "Mo -1.57 -4.56 0.00", "S 0.00 -5.48 1.57", "S 0.00 -5.50 -1.55", "Mo -3.16 -1.82 -0.02", "S -1.54 -2.68 1.53", "S -1.57 -2.75 -1.58", "Mo 1.57 -4.56 0.00", "Mo 0.00 -1.75 -0.08", "S 1.54 -2.68 1.53", "S 1.57 -2.75 -1.58", "S -3.10 0.01 1.53", "S -3.17 0.01 -1.58"], "landing_from_above": ["Zr 0.00 -1.07 2.35", "Mo 3.19 -1.83 0.01", "Mo 1.55 0.96 0.05", "S 3.11 0.00 1.61", "S 3.13 0.03 -1.50", "Mo -1.55 0.96 0.06", "O 0.00 0.62 1.48", "S 0.00 -0.08 -1.45", "S -1.60 2.82 1.56", "S -1.59 2.73 -1.55", "Mo 0.00 3.69 -0.02", "S 1.60 2.82 1.56", "S 1.59 2.73 -1.55", "Mo -1.62 -4.62 -0.06", "S 0.00 -5.52 1.49", "S 0.00 -5.51 -1.62", "Mo -3.19 -1.83 0.01", "S -1.64 -2.80 1.58", "S -1.69 -2.79 -1.63", "Mo 1.62 -4.62 -0.06", "Mo 0.00 -2.09 -0.14", "S 1.63 -2.80 1.58", "S 1.69 -2.79 -1.63", "S -3.11 0.00 1.61", "S -3.13 0.03 -1.50"], "landing_from_below": ["Zr 0.00 -1.94 -3.21", "Mo 3.18 -1.81 -0.02", "Mo 1.53 0.89 -0.09", "S 3.10 0.01 1.53", "S 3.18 0.02 -1.59", "Mo -1.54 0.88 -0.08", "O -0.01 0.00 0.94", "S 0.01 0.11 -1.89", "S -1.55 2.68 1.53", "S -1.61 2.75 -1.58", "Mo 0.00 3.64 -0.02", "S 1.55 2.68 1.53", "S 1.61 2.76 -1.58", "Mo -1.58 -4.59 -0.01", "S 0.00 -5.48 1.56", "S 0.00 -5.51 -1.55", "Mo -3.18 -1.80 -0.03", "S -1.54 -2.68 1.49", "S -1.66 -2.81 -1.69", "Mo 1.58 -4.59 0.00", "Mo 0.02 -1.77 -0.08", "S 1.55 -2.69 1.50", "S 1.62 -2.78 -1.60", "S -3.10 0.01 1.52", "S -3.19 0.03 -1.60"], "top_of_the_path": ["Zr 0.00 -1.12 -1.04", "Mo 3.22 -1.80 -0.06", "Mo 1.60 1.11 -0.33", "S 3.00 0.08 1.39", "S 3.24 0.02 -1.69", "Mo -1.60 1.11 -0.33", "O 0.00 0.19 0.51", "S 0.00 0.79 -2.43", "S -1.54 2.74 1.42", "S -1.67 3.01 -1.72", "Mo 0.00 3.75 -0.12", "S 1.54 2.74 1.42", "S 1.67 3.01 -1.71", "Mo -1.98 -4.79 0.15", "S 0.00 -5.48 1.67", "S 0.00 -5.40 -1.33", "Mo -3.22 -1.80 -0.06", "S -1.73 -2.78 1.61", "S -1.74 -2.91 -1.60", "Mo 1.98 -4.79 0.15", "Mo 0.00 -3.40 0.13", "S 1.73 -2.78 1.61", "S 1.74 -2.91 -1.60", "S -3.00 0.08 1.39", "S -3.24 0.02 -1.69"]}, "run_times": ["relaxation with r²SCAN+rVV10 in our DFT code (3 atoms): 6 s on 8 vCPUs (AMD EPYC).", "starting structures, relaxed by the learned potential PET-MAD-S 1.6 (81 atoms): 47 s on 4 vCPUs (AMD EPYC).", "r²SCAN+rVV10 relaxations in our DFT code, with searches for lower electronic states, 21 runs (81 to 82 atoms): 110 to 2,348 s each on 16 vCPUs (AMD EPYC, Intel Xeon).", "a search for resting places and paths, by the learned potential PET-MAD-S 1.6 (82 atoms): 1,995 s on 8 vCPUs (AMD EPYC).", "r²SCAN+rVV10 climbing elastic band in our DFT code, with a search for lower electronic states at its top, 5 runs (82 atoms): 1,617 to 5,202 s each on 16 vCPUs (AMD EPYC, Intel Xeon).", "single points in our DFT code, with searches for lower electronic states, by r²SCAN+rVV10, rev-vdW-DF2, RPBE, 5 runs (1 to 82 atoms): 183 to 6,011 s each on 16 vCPUs (AMD EPYC, Intel Xeon).", "HSE06+rVV10 single point in our DFT code, started from r²SCAN+rVV10's, with searches for lower electronic states, 3 runs (82 atoms): 55 to 102 s each on one H100.", "single points in our DFT code, with searches for lower electronic states, by r²SCAN+rVV10 (81 atoms): 363 s on 16 vCPUs (Intel Xeon).", "HSE06+rVV10 single point in our DFT code, started from r²SCAN+rVV10's, with searches for lower electronic states, 2 runs (1 to 81 atoms): 20 to 45 s each on one H200.", "r²SCAN+rVV10 single points of the free atom in our DFT code, from 2 starts of its spin, with searches for lower electronic states (1 atoms): 683 s on 8 vCPUs (Intel Xeon).", "rev-vdW-DF2 single points of the free atom in our DFT code, from 2 starts of its spin, with searches for lower electronic states (1 atoms): 201 s on 8 vCPUs (AMD EPYC).", "RPBE single points of the free atom in our DFT code, from 2 starts of its spin, with searches for lower electronic states (1 atoms): 250 s on 8 vCPUs (Intel Xeon).", "HSE06+rVV10 single points of the free atom in our DFT code, from 2 starts of its spin, with searches for lower electronic states (1 atoms): 509 s on 8 vCPUs (AMD EPYC).", "r²SCAN+rVV10 relaxation of the solid metal in our DFT code (2 atoms): 24 s on 8 vCPUs (AMD EPYC)."]}